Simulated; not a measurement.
{"formula": "ZnGa2S4", "space_group": "I-4", "property": "the gap and the moments in a hybrid functional", "method": {"name": "a hybrid functional, starting from the crystal as relaxed in r²SCAN", "program": "dft", "settings": {"hybrid": "PBE0"}, "run_in": "PBE0", "as_run": ["The DFT code calculated the crystal as relaxed in r²SCAN, with no atom moved, in PBE0, which has 25% exact exchange at every range, with the rest of exchange and correlation from PBE."], "in_general": "Bands and any moments are made self-consistent in the hybrid from the ground state's magnetic order, with atoms held and without spin–orbit coupling. The less a crystal screens, the more exact exchange it needs. In our tests against 125 nonmagnetic solids' measured gaps, HSE06 was mostly nearer where PBE0 gave under 5 eV, which averaged 0.5 too wide. PBE0 was nearer above. Beyond 6.5 eV both fell short. The DFT code gives the levels and the moments, and our own scripts find the band edges among them."}, "notes": ["The DFT code calculated the crystal as relaxed in r²SCAN, with no atom moved, in PBE0, which has 25% exact exchange at every range, with the rest of exchange and correlation from PBE."], "values": {"band_gap_by_PBE0_in_eV": 4.22}, "structure": {"cell": {"a": 5.311, "c": 10.399}, "sites": [["Zn", "2a", 0, 0, 0], ["Ga", "2b", 0, 0, 0.5], ["Ga", "2c", 0, 0.5, 0.25], ["S", "8g", 0.241, 0.2503, 0.6301]], "relaxed_in": "r²SCAN", "starting_structure": "a calculated one from the Materials Project"}, "notes_on_the_results": {"notes": ["Band gap (PBE0): 4.22 eV, direct, at Γ. r²SCAN's own gap is 2.93 eV, and direct."]}, "run_times": {"this_calculation": ["PBE0 single point with band energies (7 atoms, 75 k-points, bands at 5 k-points): 20 s on 16 vCPUs (AMD EPYC)."]}}